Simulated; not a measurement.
{"formula": "C12H6N2O2S2", "space_group": "P2_1/c", "property": "relaxed structure and formation energy", "method": {"name": "r²SCAN+rVV10", "program": "dft", "known_error": "On molecular and organic crystals with hydrogen in our tests, none with a Hubbard U, it put 14 formation energies 0.1 eV per atom below their measured enthalpies, and made volumes 5% too small, on average. Its competing phases and elements may have used any of our builds. Put on one zero, their energies agreed within 0.13 meV per atom in nine of ten, but about one magnetic run in fifty ended in another state."}, "notes": ["The hull is built from a list of measured and predicted phases of these elements, in the same method. Most of those were relaxed by a learned potential and then loosely by DFT, which in a few left the potential's cell as it was.", "The formation energy leaves out zero-point energy, which matters with so much hydrogen, and in our tests those of compounds rich in N–H bonds lay 0.06 to 0.19 eV per atom below their measured enthalpies.", "The cohesive energy is relative to free atoms, and not to free molecules.", "An organic compound can lie far above the hull and still keep, since its bonds change only over high barriers.", "The groups are judged by their atoms' distances, and leave out bonds to metals.", "A label such as C1 counts that element's sites, in the structure's order.", "The formation energy is relative to graphite, H₂ molecules, O₂ molecules, N₂ molecules and orthorhombic S₈.", "Our list of phases has no other structure of this formula, so none was compared."], "caution": "Some of these results are doubtful; see the notes after them.", "structure": {"cell": {"a": 8.157, "b": 4.682, "c": 15.422, "beta": 115.28}, "sites": [["C", "4e", 0.0035, 0.0752, 0.3762], ["C", "4e", 0.0419, 0.5855, 0.0393], ["C", "4e", 0.1794, 0.7044, 0.5633], ["C", "4e", 0.212, 0.5925, 0.6529], ["C", "4e", 0.3444, 0.1217, 0.1858], ["C", "4e", 0.4146, 0.1663, 0.1197], ["H", "4e", 0.0995, 0.6807, 0.7533], ["H", "4e", 0.3879, 0.2371, 0.2527], ["H", "4e", 0.4812, 0.6836, 0.8755], ["O", "4e", 0.1151, 0.5837, 0.8665], ["N", "4e", 0.103, 0.7276, 0.6889], ["S", "4e", 0.3176, 0.5436, 0.5193]], "relaxed_in": "r²SCAN+rVV10", "before_relaxation": {"source": "a measured one from the Crystallography Open Database", "space_group": "P2_1/c", "cell": {"a": 8.236, "b": 4.767, "c": 15.492, "beta": 115.12}, "sites": [["C", "4e", 0.0025, 0.0739, 0.3759], ["C", "4e", 0.0421, 0.5837, 0.0389], ["C", "4e", 0.1785, 0.7076, 0.5628], ["C", "4e", 0.2119, 0.5985, 0.6513], ["C", "4e", 0.3434, 0.1125, 0.1841], ["C", "4e", 0.4112, 0.1569, 0.1182], ["H", "4e", 0.1039, 0.697, 0.7439], ["H", "4e", 0.3798, 0.2096, 0.2429], ["H", "4e", 0.4969, 0.7105, 0.8729], ["O", "4e", 0.1126, 0.5809, 0.866], ["N", "4e", 0.1037, 0.7323, 0.6881], ["S", "4e", 0.3145, 0.5496, 0.5178]]}}, "values": {"formation_energy_eV_per_atom": -0.086, "energy_above_hull_meV_per_atom": 249, "cohesive_energy_eV_per_atom": 5.42, "band_gap_eV": 1.12, "gap_is_direct": true, "least_direct_gap_eV": 1.12, "density_g_per_cm3": 1.71, "volume_Å3_per_atom": 11.1, "magnetic_order": "none", "covalent_groups_of_non_metals_per_formula_unit": {"C12H6N2O2S2": 1}, "dimensions_of_bonding": 0, "is_polar": false, "nearest_neighbours_Å": {"H–N": 1.03, "C–H": 1.08, "C–O": 1.23, "C–C": 1.37, "C–N": 1.37, "C–S": 1.71}, "neighbours": {"C1": "1 O at 1.23 Å, 1 N at 1.37 Å and 1 C at 1.50 Å", "C2": "3 C (1 at 1.37, 1 at 1.42 and 1 at 1.50 Å)", "C3": "2 C at 1.39 and 1.42 Å (108° apart) and 1 S at 1.72 Å", "C4": "1 N at 1.39 Å and 2 C at 1.39 and 1.40 Å", "C5": "1 H at 1.08 Å and 2 C at 1.38 and 1.40 Å (C–C–C 110°)", "C6": "1 H at 1.08 Å, 1 C at 1.38 Å and 1 S at 1.71 Å (C–C–S 114°)", "H1": "1 N at 1.03 Å, facing 1 O at 1.76 Å (N–H···O 174°)", "H2 and H3": "1 C at 1.08 Å", "O": "1 C at 1.23 Å", "N": "1 H at 1.03 Å and 2 C at 1.37 and 1.39 Å (C–N–C 109°)", "S": "2 C at 1.71 and 1.72 Å (91° apart)"}, "lowest_mixture_of_other_formulas": [{"formula": "C", "share_of_atoms": 0.5}, {"formula": "(NH4)2SO4", "space_group": "Pna2_1", "share_of_atoms": 0.312, "formation_energy_eV_per_atom": -0.92, "structure_is_from": "the Materials Project"}, {"formula": "(NH4)2S5", "space_group": "P2_1/c", "share_of_atoms": 0.156, "formation_energy_eV_per_atom": -0.3, "structure_is_from": "the Materials Project"}, {"formula": "N2", "space_group": "P4_2/mnm", "share_of_atoms": 0.021, "formation_energy_eV_per_atom": -0.047, "structure_is_from": "the Materials Project"}, {"formula": "S", "share_of_atoms": 0.01}], "energy_above_that_mixture_meV_per_atom": 249}, "measured": ["Measured at 171 K: a = 8.236 Å, b = 4.767 Å, c = 15.492 Å and β = 115.12° (Yoo et al., Journal of Materials Chemistry C, 2017; COD 7236709). The relaxed volume is 3.3% smaller. In the measured cell, the relaxed fractional coordinates put every atom but H within 0.06 Å of its measured place, and every H within 0.20 Å. A measured place of H is often rough, above all where it was found with X-rays, which hardly see H and put it too near the atom that it is bonded to.", "Measured: volume 11.47 Å³/atom (171 K, diffraction)."], "notes_on_the_results": {"notes": ["DFT reaches this structure both by itself and after a learned potential has taken the relaxation's first steps. No distortion of lower symmetry was looked for, except any that an order of spins or orbitals brings, so the crystal may be unstable against one.", "The strongest bonds, judged by their lengths, form separate C₁₂H₆O₂N₂S₂ groups, and the shortest contact between those is H–O at 1.76 Å. Between atoms other than H it is O–N at 2.78 Å.", "No moments survive from a start with parallel spins.", "The band gap is direct, at a point near k = (0.4, 0.46, 0.16). The valence bands are as high at the zone-boundary point k = (0.5, 0.5, −0.5), to within 0.01 eV. Here k is in the reciprocal axes of the conventional cell.", "In our tests on crystals of molecules, so narrow a gap in r²SCAN+rVV10 was typically 25 to 40% narrower than HSE06's, which may itself be too narrow."]}, "run_times": {"relaxation_and_ground_state": ["The learned potential PET-MAD, first guess at the structure, which DFT may not use (48 atoms): 16 s on 4 vCPUs (Intel Xeon).", "r²SCAN+rVV10 single point, 2 runs (48 atoms, 18 k-points, spin-polarised): 9 to 11 s each on 16 vCPUs (AMD EPYC).", "r²SCAN+rVV10 relaxation, 3 runs (48 atoms): from 16 s (80 k-points, 2 steps) to 26 s (18 k-points, 14 steps) on 16 vCPUs (AMD EPYC), summing to 59 s.", "r²SCAN+rVV10 single point with band energies, 3 runs (48 atoms, 18 k-points): from 8 s (bands at 18 k-points) to 18 s (bands at 55 k-points) on 16 vCPUs (AMD EPYC), summing to 36 s.", "Together these used 32 vCPU-minutes."]}}